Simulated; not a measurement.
{"formula": "Y4GaSnN", "space_group": "Cmcm", "property": "electric field gradients and quadrupole couplings", "method": {"name": "r²SCAN", "program": "dft", "known_error": "In our tests on 74 crystals, 83 quadrupole couplings of various elements lay typically 10% from the measured ones, and within 25% four times in five, though small ones can be far off."}, "notes": ["The gradients are for atoms at rest. Vzz is the tensor's principal value of largest size. A coupling is the size of eQVzz/h, for the isotope's tabulated quadrupole moment Q (Stone, IAEA, INDC(NDS)-0833, 2021). A site's number counts its element's sites in the structure's order.", "Spin–orbit coupling is left out, which can move the gradients at and beside Sn. In our tests it moved some heavy elements' by next to nothing, and Bi's in Bi₂Se₃ by over half."], "caution": "Some of these results are doubtful; see the notes after them.", "values": {"sites": {"Y1": {"Vzz_1e21_V_per_m2": -3.34, "asymmetry": 0.15}, "Y2": {"Vzz_1e21_V_per_m2": -7.15, "asymmetry": 0.12}, "Y3": {"Vzz_1e21_V_per_m2": -18.2, "asymmetry": 0.21}, "Ga": {"Vzz_1e21_V_per_m2": -2.75, "asymmetry": 0.07, "Vzz_axis": "along b (towards a neighbouring Y)", "isotope": "69Ga", "quadrupole_coupling_size_MHz": 11.4, "highest_NQR_line_MHz": 5.68}, "Sn": {"Vzz_1e21_V_per_m2": -6.37, "asymmetry": 0.01}, "N": {"Vzz_1e21_V_per_m2": 3.63, "asymmetry": 0.02, "isotope": "14N", "quadrupole_coupling_size_MHz": 1.8, "highest_NQR_line_MHz": 1.35}}}, "structure": {"cell": {"a": 6.567, "b": 15.789, "c": 6.572}, "sites": [["Y", "4c", 0, 0.0797, 0.25], ["Y", "4c", 0, 0.4107, 0.25], ["Y", "8d", 0.25, 0.25, 0], ["Ga", "4c", 0, 0.885, 0.25], ["Sn", "4c", 0, 0.6079, 0.25], ["N", "4c", 0, 0.2526, 0.25]], "relaxed_in": "r²SCAN", "starting_structure": "a calculated one from the Alexandria database"}, "ground_state": {"method": "r²SCAN", "program": "dft", "energy_above_hull_meV_per_atom": 54, "magnetic_order": "none"}, "notes_on_the_results": {"notes": ["By Löwdin's projections, Ga's p orbital along the axis of Vzz holds 0.98 electrons, and the two across it 0.93 each on average. These counts move charge from anions to cations, so they compare only between sites with like neighbours, and to about 0.03 electron. In our tests an imbalance of under 0.2 electron followed the gradient poorly.", "At Y1, Y2, Y3, Sn and N, a coarser mesh of k-points may change the gradient by up to a quarter, or by 0.04 × 10²¹ V/m² where it is small.", "The remaining notes are on the crystal's structure and ground state.", "The ground state's bands, in r²SCAN, touch or overlap only slightly, and that functional can close a real gap."]}, "run_times": {"this_property": ["r²SCAN single point with electric field gradients, 2 runs (14 atoms): 13 s (288 k-points) and 17 s (560 k-points) on 16 vCPUs.", "r²SCAN single point (14 atoms, 288 k-points): 10 s on 16 vCPUs (AMD EPYC).", "Together these used 11 vCPU-minutes."]}}